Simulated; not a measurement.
{"formula": "InP", "space_group": "F-43m", "property": "a dopant's or impurity's charge states, levels and formation energy", "of": {"defect": "Be on In's site"}, "series": ["Guests on In's site in InP (F-43m)", "Be on In's site in different crystals"], "results": {"r²SCAN+rVV10": {"method": {"name": "r²SCAN+rVV10 supercell at one k-point, searched from several starting structures in PBEsol, corrected for its size, and set against HSE06's band edges, with the energies of the states that are stable or nearly so from a larger supercell of 128 atoms at four k-points", "program": "VASP 6.6.1 for the supercells and the alignment of the band edges, and our DFT code for the host's permittivities, gap in HSE06 and competing phases, with our own scripts for the search, the relaxations and the size correction", "known_error": "As it's run here, 23 levels of single acceptors were 0.20 eV from measured ones on average, or 48% of their mean depth, and mostly too deep. It gave no value for 1 more, which may be the harder ones. The tests of the method as it's run here weren't blind: the calculation, and our rules for which values count, were refined after results on those cases had been seen, though nothing was fitted to them. With earlier builds and no larger supercell, a blind test missed our pass mark on 15 acceptors, whose depths were 0.20 eV from measured ones on average (75% of the mean depth), and mostly too large. Formation energies were checked only for 8 interstitial 3d metals in Si, and were 0.43 eV (16%) from measured ones on average, and mostly too low.", "formation_energies": "They are VASP's, all raised by 0.01 eV, which is our DFT code's difference from it on single points at a charge of −1, each with its own elements. That is because VASP's PAW files here are lighter."}, "values": {"host_band_gap_in_HSE06_eV": 1.42, "stable_charges": [0, -1], "transition_levels": [{"charges": "0/-1", "rests_on": "a hydrogen-like model with r²SCAN's band mass", "above_valence_band_eV": 0.04, "below_conduction_band_eV": 1.37, "kind": "shallow acceptor"}], "formation_energy_with_fermi_level_at_valence_band_top_eV": {"0": 1.26, "-1": 1.3}, "formation_energy_with_fermi_level_in_mid_gap_eV": 0.59, "growth_for_these_energies": {"favours_the_defect": "most", "chemical_potentials_from_elements_at_0_K_eV": {"Be": -0.22, "In": -0.22}, "in_equilibrium_with": ["solid Be₃P₂ (structure by analogy)", "solid BeP₂ from the Materials Project"]}}, "bader_charges": {"method": "Bader's partition of r²SCAN+rVV10's density in our DFT code, on VASP's structures and spins, in units of e. They are usually much smaller than formal charges.", "by_the_cell's_charge": {"−1": {"guest": 1.61, "atom_that_it_replaces": 0.97, "nearest_neighbours": [{"element": "P", "count": 4, "mean_charge": -1.16, "in_the_perfect_crystal": -0.97}]}}}, "second_code": {"method": "Our DFT code repeated the stable states in r²SCAN+rVV10 as single points on VASP's structures and spins, with its own PAW files and its own energies of the elements. It then searched each for a lower electronic state, with the spin free and the atoms held. The structures, the band edges, any change in a larger supercell and any hydrogen-like estimate are taken from the first calculation, so those aren't checked.", "formation_energy_from_the_elements_in_mid_gap": {"VASP_eV": 0.58, "dft_eV": 0.59, "difference_as_percent": 2.3}, "search_by_charge": {"−1": "It found no state more than 0.05 eV lower."}}}, "HSE06": {"method": {"name": "HSE06 supercell at one k-point, with the atoms relaxed from where r²SCAN+rVV10 left them after a search in PBEsol, and corrected for its size, with r²SCAN+rVV10's changes of energy in a larger supercell of 128 atoms at four k-points", "program": "Our DFT code, after the semilocal runs in VASP 6.6.1, with our own scripts for the search, the relaxations and the size correction", "known_error": "As it's run here, 22 levels of single acceptors were 0.12 eV from measured ones on average, or 29% of their mean depth. It gave no value for 2 more, which may be the harder ones. The tests of the method as it's run here weren't blind: the calculation, and our rules for which values count, were refined after results on those cases had been seen, though nothing was fitted to them."}, "values": {"host_band_gap_eV": 1.42, "stable_charges": [0, -1], "transition_levels": [{"charges": "0/-1", "rests_on": "a hydrogen-like model with r²SCAN's band mass", "above_valence_band_eV": 0.04, "below_conduction_band_eV": 1.37, "kind": "shallow acceptor"}]}}, "DD-RSH-CAM": {"method": {"name": "DD-RSH-CAM supercell at one k-point, with the atoms relaxed from where r²SCAN+rVV10 left them after a search in PBEsol, and corrected for its size, with r²SCAN+rVV10's changes of energy in a larger supercell of 128 atoms at four k-points", "program": "Our DFT code, after the semilocal runs in VASP 6.6.1, with our own scripts for the search, the relaxations and the size correction", "known_error": "As it's run here, 20 levels of single acceptors were 0.53 eV from measured ones on average, or 122% of their mean depth, and mostly too deep. We count that as a miss. It gave no value for 4 more, which may be the harder ones. The tests of the method as it's run here weren't blind: the calculation, and our rules for which values count, were refined after results on those cases had been seen, though nothing was fitted to them."}, "values": {"host_band_gap_eV": 1.45, "stable_charges": [0, -1], "transition_levels": [{"charges": "0/-1", "rests_on": "a hydrogen-like model with r²SCAN's band mass", "above_valence_band_eV": 0.04, "below_conduction_band_eV": 1.41, "kind": "shallow acceptor"}]}}}, "formation_energy_from_the_elements_in_mid_gap": {"about": "The guest comes from its element at 0 K, and any atom that it replaces returns to its own, so no compound limits their chemical potentials. The Fermi level is in the middle of HSE06's gap, and each method has its own lowest charge there. The elements have r²SCAN's structures and magnetic orders in each method, but for weak moments and moves worth under 0.05 eV, and any change that r²SCAN found in a larger supercell is added in each. Unless it's noted otherwise, the r²SCAN and rev-vdW-DF2 values are VASP's, shifted by our DFT code's difference from it on single points in r²SCAN. The HSE06 value comes from the same code and supercells as its levels, with no dispersion forces. The rev-vdW-DF2 value comes from single points in VASP on r²SCAN's structures and spins, at each charge within 0.5 eV of the lowest in r²SCAN. HSE06's and rev-vdW-DF2's formation energies haven't been checked against measurements.", "r²SCAN+rVV10": {"program": "VASP, shifted towards our DFT code", "charge": -1, "energy_eV": 0.59}, "HSE06": {"program": "our DFT code", "charge": -1, "energy_eV": 0.56, "by_charge_with_fermi_level_at_valence_band_top_eV": {"−1": 1.27}}, "rev-vdW-DF2": {"program": "VASP, shifted towards our DFT code", "charge": -1, "energy_eV": 0.06}, "agreement": {"on_the_sign": "too near zero to tell", "spread_eV": 0.53, "spread_as_percent_of_the_mean_size": 131}}, "explaining_quantities": {"about": "These are for the first supercell, and the charges that came out stable, except those whose energy is only an estimate. Each functional relaxes from the last one's structure, and stops once it's predicted to gain under 8 meV more (16 in r²SCAN, after its first step), so distances may be a few hundredths of an Å off its own minimum, or still the last one's. One k-point can split bonds that should be equal, by as much as 6% for a soft centre in a narrow gap, and so a splitting of that size doesn't show a real distortion. A guest's move off its site may be false too. Orbitals are Kohn–Sham ones at the supercell's one k-point, which misses the band edges, and count from that functional's own valence-band top with no correction for the cell's charge, so they aren't transition levels. The nearest atoms needn't all be bonded.", "host_band_edges_on_r²SCAN+rVV10's_structure_with_the_mean_potentials_aligned": {"r²SCAN+rVV10": {"valence_band_top_eV": 0.0, "conduction_band_bottom_eV": 1.06}, "HSE06": {"valence_band_top_eV": -0.24, "conduction_band_bottom_eV": 1.18}}, "host_static_permittivity_in_r²SCAN_principal_values": [12.5, 12.5, 12.5], "r²SCAN+rVV10": {"moments_and_shares": "within VASP's atomic spheres", "nearest_atoms_of_the_replaced_atom_Å": {"P": [2.54, 2.55, 2.55, 2.55]}, "by_charge": {"-1": {"nearest_atoms_Å": {"P": [2.26, 2.26, 2.26, 2.26]}, "guest_off_its_site_Å": 0.05, "largest_move_of_a_host_atom_Å": 0.32, "the_cell's_moment_μB": 0, "highest_filled_orbital": {"eV": -0.04, "percent_on_the_guest": 0}, "lowest_empty_orbital": {"eV": 2.16, "percent_on_the_guest": 1}}}}, "HSE06": {"moments_and_shares": "Hirshfeld's and Voronoi's, in our DFT code", "nearest_atoms_of_the_replaced_atom_Å": {"P": [2.54, 2.55, 2.55, 2.55]}, "by_charge": {"-1": {"nearest_atoms_Å": {"P": [2.27, 2.27, 2.27, 2.27]}, "guest_off_its_site_Å": 0.05, "largest_move_of_a_host_atom_Å": 0.31, "the_cell's_moment_μB": 0, "highest_filled_orbital": {"eV": -0.09, "percent_on_the_guest": 1}, "lowest_empty_orbital": {"eV": 2.61, "percent_on_the_guest": 2}}}}, "DD-RSH-CAM": {"moments_and_shares": "Hirshfeld's and Voronoi's, in our DFT code", "nearest_atoms_of_the_replaced_atom_Å": {"P": [2.54, 2.55, 2.55, 2.55]}, "by_charge": {"-1": {"no_atom_moved_in_this_functional": true, "nearest_atoms_Å": {"P": [2.26, 2.26, 2.26, 2.26]}, "guest_off_its_site_Å": 0.05, "largest_move_of_a_host_atom_Å": 0.32, "the_cell's_moment_μB": 0, "highest_filled_orbital": {"eV": -0.08, "percent_on_the_guest": 1}, "lowest_empty_orbital": {"eV": 2.69, "percent_on_the_guest": 2}}}}}, "structure": {"host": {"relaxed_in": "r²SCAN+rVV10", "relaxed_by": "our DFT code", "cell": {"a": 5.886}, "sites": [["In", "4a", 0, 0, 0], ["P", "4c", 0.25, 0.25, 0.25]], "starting_structure": "a measured one from the Crystallography Open Database"}, "defect_in_r²SCAN+rVV10": {"supercell_vectors_Å": [[-8.829, 0.0, 8.829], [0.0, 8.829, 8.829], [-8.829, 8.829, 0.0]], "the_16_nearest_atoms_from_the_guest_by_charge_Å": {"-1": [["P", -1.33, -1.27, 1.32], ["P", 1.28, 1.36, 1.28], ["P", 1.32, -1.27, -1.33], ["P", -1.29, 1.35, -1.28], ["In", -0.04, -2.84, 2.88], ["In", 2.89, -2.84, -0.04], ["In", 0.02, -2.84, -2.9], ["In", 2.87, 0.09, 2.87], ["In", -2.9, -2.84, 0.02], ["In", -2.88, 0.09, -2.88], ["In", -2.9, 0.03, 2.88], ["In", 2.89, 0.03, -2.9], ["In", 2.87, 2.93, 0.01], ["In", 0.01, 2.93, 2.87], ["In", -0.03, 2.93, -2.88], ["In", -2.88, 2.93, -0.02]]}}}, "notes": {"on all the methods": ["Charges from +1 to −1 were calculated, in a supercell of 54 atoms whose images lie 12.5 Å apart. There, at one mean-value k-point, away from Γ, VASP relaxed 14 defect structures with PBEsol, and then, with r²SCAN+rVV10, the best at each charge that the defect held. A relaxation stops, often at its first step in the second functional, once it is predicted to gain under 4 meV more in the first or 8 meV in the second (16 after its first step), and that gain is counted. One that runs out of steps may have up to 50 meV left. The size correction (after Kumagai and Oba) uses a static permittivity of 12.5. Of the structures in PBEsol, 4 began from random distortions, at a charge of −1. Where PBEsol left other forms near the best there, the lowest few were relaxed in r²SCAN+rVV10 too. That stage found no clearly lower state that is counted.", "Only the nearest neighbours are listed, so longer bonds may be left out.", "Every value leaves out spin–orbit coupling, which in r²SCAN+rVV10 narrows the host's gap by 0.03 eV (3%).", "The host was relaxed with its symmetry kept. On a coarser k-mesh that both codes took, VASP's gap with the supercell's PAW files differs from our DFT code's in HSE06 by −0.004 eV (−0.2%), and in DD-RSH-CAM by −0.016 eV (−1.1%).", "DD-RSH-CAM's share of exact exchange comes from the electronic permittivity in r²SCAN, and wasn't made self-consistent. Fitted to the screening in the random-phase approximation on r²SCAN's bands, its inverse range is 1.20 Å⁻¹.", "The search can still miss a lower structure. In 91 settled defects of a random sample, twelve further random starting structures at each charge that they held lowered the least energy at some Fermi level by over 0.1 eV in 11, in r²SCAN's first supercell. The median of those falls was 0.4 eV (17% of the gap), and the largest 1.9 eV. Counting unstable charges too, 27 of 424 states fell by over 0.1 eV. This record's values include no such further random structures.", "To scale any error here, 0.1 eV is 7.1% of this crystal's gap in HSE06. The tests and other runs of ours that the methods' notes cite mostly used earlier builds of the programs."], "on r²SCAN+rVV10": ["Aligned by the mean electrostatic potential, HSE06's valence-band top lies 0.24 eV below r²SCAN+rVV10's, and its conduction-band bottom 0.12 eV above r²SCAN+rVV10's, whose gap is 1.06 eV with the supercell's settings. Unless it is said below, a deep level stays put while those edges move, so its depth changes by that edge's shift.", "With r²SCAN+rVV10, VASP also relaxed the states that are stable or nearly so in a larger supercell, of 128 atoms whose images lie 16.6 Å apart, and corrected them likewise. That changed their energies by −0.07 eV at −1. In that cell they and the perfect crystal were last relaxed with four k-points in place of one, which by itself changed their energies by up to 0.01 eV. The results include those changes, while the structures are the first cell's. Any other charge takes the change of the nearest one that was repeated. Counting from the valence-band top, the first cell alone gave (0/−1) shallow, about 0.045 eV from the valence-band top by a hydrogen-like model.", "The level (0/−1) is shallow: no deeper state of its hole was found by a search that began in PBEsol, and a hydrogen-like model with a calculated band mass of 0.52 free-electron masses binds it by roughly 0.045 eV. No positive state was found to be stable in the gap (though the crossing (+1/−1) lies only 0.34 eV inside the valence band).", "At a charge of −1, it has 4 P at 2.26 Å, where In had 4 P at 2.55 Å.", "At a charge of +1 it or the atoms near it can rearrange, but the best such structure that was found misses being stable by 0.73 eV where it comes nearest: it has 4 P at 2.18 to 2.23 Å, where In had 4 P at 2.55 Å, and lies 0.4 Å off the site, and 2 P atoms have moved 0.9 to 1.0 Å towards the defect's site, and two P have formed a bond of 2.26 Å.", "With the Fermi level less than 0.11 eV below the conduction-band bottom its energy is below zero, so it would form until it had pushed the Fermi level back.", "The chemical potentials rest on energies at 0 K in r²SCAN+rVV10, by our DFT code, of the elements, the host and any competing phases, each relaxed within its symmetry and searched for lower magnetic states in small cells. Those phases were picked from lists of known and predicted crystals by earlier calculations and learned potentials' estimates, so one may have been missed. Unmeasured cells that seem to be only the host with a little of the guest weren't counted."], "on HSE06": ["Our DFT code then relaxed the perfect cell and three of the defect's structures in HSE06, on the same lattice but without dispersion forces. The perfect cell's atoms hardly moved. The valence-band top is the perfect cell's highest level, moved by HSE06's step from its k-point to the true top, and the gap of 1.4 eV is HSE06's by our DFT code.", "At each structure's end our DFT code searched for a lower electronic state, with the net spin free. The atoms were held in that search, so it can miss a state that is lower only once they have moved. For the states that count it found none more than 0.03 eV lower.", "With r²SCAN+rVV10, VASP also relaxed the states that are stable or nearly so in a larger supercell, of 128 atoms whose images lie 16.6 Å apart, and corrected them likewise. That changed their energies by −0.07 eV at −1. In that cell they and the perfect crystal were last relaxed with four k-points in place of one, which by itself changed their energies by up to 0.01 eV. HSE06 wasn't run in that cell, and its energies at those charges are given the same changes. Any other charge takes the change of the nearest one that was repeated.", "As the Fermi level rises through the gap, the defect's charge goes from 0 to −1. (0/−1) is shallow: no deeper state of its hole was found, and a hydrogen-like model with a calculated band mass of 0.52 free-electron masses binds it by roughly 0.045 eV. No positive state was found to be stable in the gap (though the crossing (+1/−1) lies only 0.29 eV inside the valence band).", "Counting from the valence-band top, the study from r²SCAN+rVV10's energies, in the same gap, has (0/−1) shallow, about 0.045 eV from the valence-band top by a hydrogen-like model.", "At a charge of −1, it has 4 P at 2.27 Å, where In had 4 P at 2.55 Å.", "At a charge of +1 it can rearrange, but the best such structure that was found misses being stable by 0.62 eV where it comes nearest: it has 4 P at 2.19 to 2.23 Å, where In had 4 P at 2.55 Å, and lies 0.4 Å off the site, and 2 P atoms have moved 0.9 to 1.0 Å towards the defect's site, and two P have formed a bond of 2.26 Å.", "In HSE06 some of the charge is in a band at a charge of 0, so that state is left out.", "The defect's own relaxation in HSE06 gained 0.02 eV at +1 and 0.01 eV at −1.", "These further numbers aren't settled. A state at a charge of 0 isn't counted, since some of the charge is in a band. If it is counted, then by HSE06's own states, at +1, 0 and −1, (0/−1) lies 0.11 eV above the valence-band top. The energy of so spread a hole depends on the cell. At its one k-point, the perfect crystal's highest filled level lies 0.14 eV below the valence-band top, and the hole gains up to 0.10 eV by exchange with itself.", "A shallow level's depth isn't the hybrid's own, since the model takes the mass and permittivity that the study in r²SCAN used."], "on DD-RSH-CAM": ["Our DFT code then relaxed the perfect cell and three of the defect's structures in DD-RSH-CAM, on the same lattice but without dispersion forces. The perfect cell's atoms hardly moved. The valence-band top is the perfect cell's highest level, moved by DD-RSH-CAM's step from its k-point to the true top, and the gap of 1.5 eV is DD-RSH-CAM's by our DFT code. DD-RSH-CAM's share of exact exchange falls from 100% at short range to 10% at long range, which is the inverse of the crystal's electronic permittivity, and is half way between at 0.4 Å.", "At each structure's end our DFT code searched for a lower electronic state, with the net spin free. The atoms were held in that search, so it can miss a state that is lower only once they have moved. For the states that count it found none more than 0.03 eV lower.", "With r²SCAN+rVV10, VASP also relaxed the states that are stable or nearly so in a larger supercell, of 128 atoms whose images lie 16.6 Å apart, and corrected them likewise. That changed their energies by −0.07 eV at −1. In that cell they and the perfect crystal were last relaxed with four k-points in place of one, which by itself changed their energies by up to 0.01 eV. DD-RSH-CAM wasn't run in that cell, and its energies at those charges are given the same changes. Any other charge takes the change of the nearest one that was repeated.", "As the Fermi level rises through the gap, the defect's charge goes from 0 to −1. (0/−1) is shallow: no deeper state of its hole was found, and a hydrogen-like model with a calculated band mass of 0.52 free-electron masses binds it by roughly 0.045 eV. No positive state was found to be stable in the gap (though the crossing (+1/−1) lies only 0.25 eV inside the valence band).", "Counting from the valence-band top, the study from r²SCAN+rVV10's energies, in HSE06's gap of 1.4 eV, has (0/−1) shallow, about 0.045 eV from the valence-band top by a hydrogen-like model.", "At a charge of −1, it has 4 P at 2.26 Å, where In had 4 P at 2.55 Å.", "At a charge of +1 it can rearrange, but the best such structure that was found misses being stable by 0.54 eV where it comes nearest: it has 4 P at 2.19 to 2.23 Å, where In had 4 P at 2.55 Å, and lies 0.4 Å off the site, and 2 P atoms have moved 0.9 to 1.0 Å towards the defect's site, and two P have formed a bond of 2.26 Å.", "In DD-RSH-CAM some of the charge is in a band at a charge of 0, so that state is left out.", "The defect's own relaxation in DD-RSH-CAM gained 0.01 eV at +1 and 0.00 eV at −1.", "These further numbers aren't settled. A state at a charge of 0 isn't counted, since some of the charge is in a band. If it is counted, then by DD-RSH-CAM's own states, at +1, 0 and −1, (0/−1) lies 0.21 eV above the valence-band top. The energy of so spread a hole depends on the cell. At its one k-point, the perfect crystal's highest filled level lies 0.14 eV below the valence-band top, and the hole gains up to 0.17 eV by exchange with itself.", "A shallow level's depth isn't the hybrid's own, since the model takes the mass and permittivity that the study in r²SCAN used."]}, "run_times": ["HSE06 single point, with a search for lower states, in our DFT code (54 atoms): 141 s on 8 vCPUs (AMD EPYC).", "HSE06 relaxation, with a search for lower states, in our DFT code (54 atoms): 51 s on 8 vCPUs (AMD EPYC).", "HSE06 band edges of the host in our DFT code (2 atoms): 5 s on 16 vCPUs (AMD EPYC).", "HSE06 relaxation, with a search for lower states, in our DFT code, 3 runs (54 atoms): 11 to 19 s each on one H200.", "DD-RSH-CAM single point, with a search for lower states, in our DFT code (54 atoms): 185 s on 8 vCPUs (AMD EPYC).", "DD-RSH-CAM relaxation, with a search for lower states, in our DFT code (54 atoms): 76 s on 8 vCPUs (AMD EPYC).", "DD-RSH-CAM band edges of the host in our DFT code (2 atoms): 6 s on 16 vCPUs (AMD EPYC).", "DD-RSH-CAM relaxation, with a search for lower states, in our DFT code, 3 runs (54 atoms): 17 to 19 s each on one H200.", "HSE06 single point of a reference in our DFT code, 2 runs (1 to 2 atoms): 12 to 15 s each on 8 vCPUs (AMD EPYC).", "r²SCAN+rVV10 single point, with a search for lower states, in our DFT code, 2 runs (54 atoms): 41 to 115 s each on 8 vCPUs (AMD EPYC, Intel Xeon).", "r²SCAN+rVV10 single point of a reference in our DFT code, 2 runs (1 to 2 atoms): 3 to 5 s each on 8 vCPUs (AMD EPYC)."]}